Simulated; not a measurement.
{"formula": "Cu2HgO4", "space_group": "I4_1/a", "property": "point defect", "of": {"defect": "interstitial O"}, "method": {"name": "DD-RSH-CAM supercell at one k-point, with the atoms held where r²SCAN left them after a search in PBEsol, and corrected for its size", "program": "VASP 6.6.1, with our DFT code for the band gap and the permittivities, and pydefect 0.10.1 for the correction"}, "notes": ["Those differ slightly, which adds to the error of any difference between the runs, and can by itself fail a check.", "Charges from 0 to −2 were calculated, in a supercell of 84 atoms whose images lie 10.2 Å apart. There, at one mean-value k-point, away from Γ, VASP relaxed eight defect structures with PBEsol, and then, with r²SCAN, the best at each charge that the defect held. A relaxation stops, often at its first step in the second functional, once it is predicted to gain under 4 meV more in the first or 8 meV in the second, and that gain is counted. One that runs out of steps may have up to 50 meV left. The size correction (after Kumagai and Oba) uses a static permittivity of 14.0 to 18.8 by axis, from our DFT code's perturbation theory with r²SCAN. That functional gives this crystal a direct gap of only 0.51 eV, so the permittivity is a rough one, from a coarse k-mesh that avoids the points of high symmetry.", "Only its likeliest places were calculated, so a lower one may have been missed. Only the nearest neighbours are listed, so longer bonds may be left out."], "caution": "Some of these results are doubtful; see the notes after them.", "values": {"host_band_gap_eV": 2.23, "stable_charges": [0], "further_charges_may_be_stable": true, "transition_levels": []}, "structure": {"origin_choice": 2, "cell": {"a": 5.762, "c": 9.348}, "sites": [["Cu", "8c", 0, 0, 0], ["Hg", "4b", 0, 0.25, 0.625], ["O", "16f", 0.1367, 0.0211, 0.824]], "relaxed_in": "r²SCAN", "starting_structure": "a calculated one, made by putting other elements into a structure from the Materials Project or the Crystallography Open Database and relaxing it with the learned potential PET-OMat"}, "ground_state": {"method": "r²SCAN", "program": "our DFT code", "energy_above_hull_meV_per_atom": 0, "magnetic_order": "none"}, "notes_on_the_results": {"notes": ["VASP then ran DD-RSH-CAM on one of the defect's structures and on the perfect cell, with the atoms held. Those are the states that were stable in r²SCAN or might become so, and the hybrid hasn't tested any other charge. The valence-band top is the perfect cell's highest level, moved by r²SCAN's step from its k-point to the true top, and the gap of 2.2 eV is DD-RSH-CAM's by our DFT code. These values leave out spin–orbit coupling, which narrows the ground state's gap by 0.02 eV. DD-RSH-CAM's share of exact exchange falls from 100% at short range to 9% at long range, which is the inverse of the crystal's electronic permittivity, and is half way between at 0.3 Å. In our tests DD-RSH-CAM gives Cu₂O its measured gap, but makes those of CuCl, CuBr and CuI 0.5 to 0.8 eV too wide.", "The defect is neutral at every Fermi level, with no level found in the gap. No positive state was found to be stable in the gap. No negative state was found to be stable in the gap.", "Counting from the valence-band top, the study from r²SCAN's energies, in HSE06's gap of 1.6 eV, has no level in the gap.", "At a charge of 0, it has 1 O at 1.40 Å.", "At a charge of 0, DD-RSH-CAM leaves a force of 1.2 eV/Å, net of any in the perfect cell, on an atom, so that state might gain up to some tenths of an eV by relaxing.", "No run was made at a positive charge, since the search stops where PBEsol shows no level of the defect's own for more holes, so such a state isn't ruled out.", "The remaining notes are on the crystal's structure and ground state.", "Learned potentials relaxed some other structures of this formula and put them higher, and DFT didn't calculate them, so one may still be lower.", "In r²SCAN, a gap as narrow as this crystal's is often half the real one, or less."], "on_the_method": {"known_error": "This sort of defect wasn't checked systematically, but donors' levels deeper than 0.1 eV were 0.4 eV from measured ones on average, and anion vacancies' 0.2 eV."}}, "run_times": {"this_property": ["Our DFT code, r²SCAN DFPT permittivity and Born charges with their ground state (14 atoms, 245 k-points, further k-points of its own for the field's response): 26 s on 16 vCPUs (AMD EPYC).", "Our DFT code, RPA@r²SCAN dielectric matrix at one q-point with its ground state (14 atoms, 4 k-points, 647 empty bands, 150 eV screening cutoff): 15 s on 16 vCPUs (Intel Xeon).", "Our DFT code, DD-RSH-CAM single point (14 atoms, 5×5×5 k-mesh): 85 s on 16 vCPUs (Intel Xeon).", "Our DFT code, DD-RSH-CAM's screened stand-in single point with band energies (14 atoms, 5×5×5 k-mesh, bands at 1 k-point): 2.3 min on 16 vCPUs (Intel Xeon).", "Our DFT code, r²SCAN single point (14 atoms, 4×4×4 k-mesh): 6 s on 4 vCPUs (Intel Xeon).", "Our DFT code, HSE06 single point with band energies (14 atoms, 5×5×5 k-mesh, bands at 1 k-point): 1.8 min on 16 vCPUs (Intel Xeon).", "Our DFT code, r²SCAN single point with band energies (14 atoms, 5×5×5 k-mesh, bands at 4 k-points): 6 s on 4 vCPUs (Intel Xeon).", "Our DFT code, r²SCAN DFPT permittivity and Born charges with their ground state (14 atoms, 4×4×4 k-mesh): 4.7 min on 16 vCPUs (Intel Xeon).", "Our DFT code, r²SCAN DFPT Γ-point phonons with their ground state (14 atoms, 4×4×4 k-mesh): 16 min on 16 vCPUs (Intel Xeon).", "pydefect, finite-size charge corrections, 3 runs: 2 s each on 4 vCPUs, summing to 6 s.", "Its runs, timed or not, include those on the perfect crystal, and the semilocal search for the defect's structures."]}}